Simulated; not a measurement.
{"formula": "Er3Fe5O12", "space_group": "Ia-3d", "property": "Bader charges", "method": {"name": "r²SCAN+U (U = 2.5 eV on Fe), with Bader's analysis of the density", "program": "our DFT code", "known_error": "In our tests on ten compounds of lanthanides with 4f in the core, our DFT code's charge on the lanthanide was 0.03 to 0.08 e higher than VASP's, and no other element's differed by more."}, "notes": ["Sites are numbered by element in the order of the structure's list, and are given only where an element's atoms differ by 0.05 e or more.", "A Bader charge is not an oxidation state: in a salt it's usually smaller, and in an alloy it also counts how the atoms share the space.", "Our own script averages the atoms' charges, and gives any maximum of the density on a bond between two like atoms of a non-metal or metalloid to those atoms.", "The remaining notes are on the crystal's structure and ground state.", "Er is calculated as trivalent, with its 4f electrons held in the core, so their moment and levels are left out. Its PAW file is pslibrary's, regenerated with an added f projector that was set by agreement with VASP.", "In our tests on oxides, the gap in r²SCAN with a U missed measured ones by 0.5 eV on average, and was about as often too wide as too narrow.", "r²SCAN+U can choose the wrong magnetic order, or give one to a crystal that really has none."], "values": {"mean_charges_e": {"Er": 2.24, "Fe": 1.84, "O": -1.33}, "charges_of_unlike_sites_e": {"Fe1": 1.94, "Fe2": 1.78}, "mean_basin_volumes_Å3": {"Er": 12.3, "Fe": 8.6, "O": 12.8}}, "structure": {"cell": {"a": 12.313}, "sites": [["Er", "24c", 0.125, 0, 0.25], ["Fe", "16a", 0, 0, 0], ["Fe", "24d", 0.375, 0, 0.25], ["O", "96h", 0.0261, 0.0582, 0.6511]], "relaxed_in": "r²SCAN+U (U = 2.5 eV on Fe)", "starting_structure": "a calculated one from the Materials Project"}, "ground_state": {"method": "r²SCAN+U", "program": "our DFT code", "energy_above_hull_meV_per_atom": 4, "magnetic_order_without_4f_moments": "ferrimagnetic"}, "run_times": {"this_property": ["Our DFT code, r²SCAN+U single point with Bader charges (80 atoms, 4×4×4 k-mesh, spin-polarised): 3.2 min on 16 vCPUs (Intel Xeon)."]}}